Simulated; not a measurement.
{"formula": "Cu2MgSiS4", "space_group": "I-42m", "property": "Raman spectrum", "method": {"name": "harmonic modes at Γ, from force constants, Born charges and Raman tensors by perturbation theory in r²SCAN, with Placzek's formula for a powder's areas at 532 nm and 300 K, off resonance", "program": "The DFT code, with our own scripts for the modes, their symmetries and their areas", "known_error": "In our tests on 40 insulators, half of 110 measured Raman lines were met within 1.4%, and nine in ten within 7%; the line of largest area was the one that is measured strongest in 8 of 10 crystals (whose spectra we took from memory), and no efficiency was set against a measured one."}, "notes": ["Strongest means of largest area. Widths aren't calculated, and a narrow line may stand taller.", "Only a few kinds of bond are examined in naming a mode's motion, so it may also stretch others.", "The remaining notes are on the crystal's structure and ground state.", "r²SCAN puts Cu's and Ag's filled d levels too high, so such a compound's gap is typically 0.6 to 1.1 eV too narrow, and can close."], "caution": "Some of these results are doubtful; see the notes after them.", "structure": {"cell": {"a": 5.391, "c": 10.228}, "sites": [["Cu", "4d", 0, 0.5, 0.25], ["Mg", "2a", 0, 0, 0], ["Si", "2b", 0, 0, 0.5], ["S", "8i", 0.2249, 0.2249, 0.3742]], "relaxed_in": "r²SCAN", "starting_structure": "a calculated one from the Open Quantum Materials Database"}, "values": {"lines_allowed_by_symmetry": 14, "strongest_line_cm-1": 283, "strongest_line_percent_of_area": 47, "strongest_line_efficiency_1e-9_per_cm_per_sr": 1600, "total_efficiency_1e-9_per_cm_per_sr": 3500, "lines": [{"frequency_cm-1": 87, "symmetry": "B1", "area_percent_of_strongest": "<1", "kinetic_energy_and_motion": "Cu 92%"}, {"frequency_cm-1": 90, "symmetry": "E", "area_percent_of_strongest": 3, "kinetic_energy_and_motion": "Cu 44%, S 33%, Mg 21%"}, {"frequency_cm-1": 116, "symmetry": "E", "area_percent_of_strongest": "<1", "kinetic_energy_and_motion": "Cu 81%"}, {"frequency_cm-1": 152, "symmetry": "B2", "area_percent_of_strongest": 4, "kinetic_energy_and_motion": "Mg 44%, Cu 31%, S 24%"}, {"frequency_cm-1": 181, "symmetry": "B2", "area_percent_of_strongest": 2, "kinetic_energy_and_motion": "S 37%, Cu 28%, Si 22%"}, {"frequency_cm-1": 226, "symmetry": "E", "area_percent_of_strongest": "<1", "kinetic_energy_and_motion": "S 56%, Cu 23%"}, {"frequency_cm-1": 283, "symmetry": "E", "area_percent_of_strongest": 100, "kinetic_energy_and_motion": "S 78%"}, {"frequency_cm-1": 294, "symmetry": "A1", "area_percent_of_strongest": 17, "kinetic_energy_and_motion": "S 100%"}, {"frequency_cm-1": 313, "symmetry": "B1", "area_percent_of_strongest": 15, "kinetic_energy_and_motion": "S 92%"}, {"frequency_cm-1": 333, "symmetry": "E", "area_percent_of_strongest": "<1", "kinetic_energy_and_motion": "Mg 57%, S 42%"}, {"frequency_cm-1": 362, "symmetry": "B2", "area_percent_of_strongest": "<1", "kinetic_energy_and_motion": "S 62%, Mg 34%"}, {"frequency_cm-1": 386, "symmetry": "A1", "area_percent_of_strongest": 71, "kinetic_energy_and_motion": "S 100%"}, {"frequency_cm-1": 488, "symmetry": "E", "area_percent_of_strongest": "<1", "kinetic_energy_and_motion": "Si 60%, S 40%; stretches Si–S"}, {"frequency_cm-1": 503, "symmetry": "B2", "area_percent_of_strongest": "<1", "kinetic_energy_and_motion": "Si 64%, S 36%; stretches Si–S"}], "optical_modes_by_where_symmetry_allows_them": {"Raman": "2A1 + 2B1", "Raman and infrared": "4B2 + 6E", "neither Raman nor infrared": "A2"}, "mean_electronic_permittivity": 6.06}, "ground_state": {"method": "r²SCAN", "program": "dft", "energy_above_hull_meV_per_atom": 3, "magnetic_order": "none"}, "notes_on_the_results": {"notes": ["The line at 386 cm⁻¹ is 71% as strong as the strongest, so the calculation's error could make them change places.", "With a least direct gap of only 2.12 eV in r²SCAN, the Raman strengths are rough, and in our test a gap of 1.2 eV gave ZnO the wrong strongest line. They grow fast as a gap narrows, so any error in the gap shows in them, and a laser of 2.33 eV that is near the real gap, or above it, gives other strengths, by resonance.", "Polar modes are given at their transverse frequencies, with only the Raman area that is scattered within about 15 cm⁻¹ of those. Their longitudinal and oblique waves scatter at other frequencies, up to 543 cm⁻¹, and are left out of the lines, the total and the shares.", "A separate calculation of its harmonic spectrum, by frozen waves, found no imaginary mode at its own wavevectors."]}, "run_times": {"this_property": ["r²SCAN DFPT Γ-point phonons, permittivity and Born charges with their ground state (8 atoms, 5×5×5 k-mesh, further k-points of its own for the field's response): 21 s on 16 vCPUs (AMD EPYC).", "r²SCAN DFPT Raman tensors and χ⁽²⁾ with their ground state (8 atoms, 5×5×5 k-mesh, further k-points of its own for the field's response): 2.1 min on 16 vCPUs (AMD EPYC).", "Together these used 39 vCPU-minutes."]}}